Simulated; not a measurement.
{"formula": "SnSe", "space_group": "Pnma", "property": "barrier to an ion's migration", "of": {"ion": "Se", "charge": -2, "mechanism": "vacancy", "path": "the easiest"}, "method": {"name": "r²SCAN+rVV10 in a supercell, on paths from nudged elastic bands in the learned potential PET-MAD", "program": "The DFT code, with UPET 0.3.1 and ASE 3.30 for the paths", "known_error": "For doubly charged ions in crystals without moments we have compared only four barriers with measurements, which plain r²SCAN missed by 0.1 to 0.3 eV, three of them too low."}, "notes": ["The barrier is the least energy, above the lowest form of one isolated vacancy, at which the hops that were found join into an endless path. The energy to make the vacancy, its binding to other defects, and zero-point motion are left out.", "The potential's own values and the size corrections come from structures that the learned potential PET-MAD relaxed and DFT didn't. The potential was trained on r²SCAN, and has no notion of charge.", "Each energy has its own size correction, for the strain between the defect and its periodic copies, which the potential finds in a cell of 320 atoms. By a sum over point charges, the charge's interaction with its copies makes the barrier too high by about 0.5 eV divided by the static permittivity, which wasn't calculated.", "The search follows a limited number of forms and hops, and can miss a lower path.", "Fixed settings of the search for hops, unless a run says otherwise: BFGS relaxes the defect's forms to 0.015 eV/Å or for 150 steps, whichever comes first. A band starts with 5 to 9 images between its ends, and has springs of 1 eV/Å² and the improved tangent. FIRE moves it to 0.3 eV/Å or for 25 steps, and then, with its top image climbing and looser limits for the others, to 0.04 eV/Å or for 80 steps. A band that passes a resting place is split there. A top image that hasn't settled is then moved on its own, by BFGS. A hop is given up if its ends relax to other places, if over 0.12 eV/Å is left on its top image, or if an atom jumps over 2.2 Å between images. In a larger cell BFGS relaxes each form and saddle to 0.01 eV/Å or for 110 steps, with a saddle kept from moving along its band. Any band still running 120 minutes into the search is stopped, and so is any relaxation at 180 minutes.", "Fixed settings of DFT's correction of a hop: it takes up to 10 quasi-Newton steps, which start from the potential's force constants and move no atom over 0.2 Å. They end once the next is predicted to change the energy by under 0.02 eV, or 0.06 after the last that is allowed, and that change is added. A saddle whose first forces reach 0.15 eV/Å (rms) is also tested by a step off it, if any step is left.", "The values leave out spin–orbit coupling."], "caution": "Some of these results are doubtful; see the notes after them.", "structure": {"cell": {"a": 11.528, "b": 4.121, "c": 4.577}, "sites": [["Sn", "4c", 0.1179, 0.25, 0.1162], ["Se", "4c", 0.3536, 0.25, 0.0145]], "relaxed_in": "r²SCAN+rVV10", "starting_structure": "a calculated one from the Materials Project"}, "values": {"barrier_eV": 0.67, "path_crosses_the_crystal": "in the bc plane", "hops_calculated_in_DFT": [{"between": "two Se sites", "length_Å": 3.9, "saddle_above_the_lowest_form_eV": 0.67}], "neighbours_of_the_moving_ion": {"at_the_limiting_saddle": "3 Sn at 2.70 to 2.90 Å and 4 Se at 3.51 to 3.89 Å", "nearest_other_atom_there": "Sn at 3.52 Å", "nearest_Sn_there_had_they_not_moved": "2.13 to 3.27 Å", "nearest_Sn_when_it_is_on_its_lattice_site": "3 at 2.77 Å"}, "size_correction_in_the_barrier_eV": 0.01, "by_the_learned_potential_alone": {"barrier_eV": 0.62, "energies_along_the_limiting_hop_without_size_correction_eV": [0.0, 0.23, 0.45, 0.61, 0.36, 0.24, 0.29, 0.24, 0.16, 0.0], "limiting_hop_bows_by_Å": 0.3}}, "ground_state": {"method": "r²SCAN+rVV10", "program": "dft", "energy_above_hull_meV_per_atom": 0, "magnetic_order": "none"}, "notes_on_the_results": {"notes": ["The supercell has 64 atoms and repeats every 12.3 Å, with the crystal's lattice held. The vacancy is made by removing Se²⁻, against a uniform background charge, so no polaron goes with it.", "The path passes a resting place that DFT didn't calculate, and that the potential, on a structure that it alone relaxed, puts within 0.24 eV of the lowest form. If DFT had it lower than that form, the barrier would be higher by the difference.", "In the potential, and before any correction for the cell's size, the limiting hop has a resting place on the way, 0.37 eV below the saddle.", "On the potential's vacancy and saddle, r²SCAN+rVV10 found forces of 0.09 eV/Å (rms). Relaxing them in r²SCAN+rVV10 moved atoms by up to 0.11 Å. That took 1 step for the vacancy and 1 step for the saddle.", "Joining hops into one network in all three directions takes 1.17 eV without a size correction, by a calculation that rests partly on structures which only the potential relaxed.", "To the potential this lattice is squeezed, with a mean pressure of 0.8 GPa, which can shift its own values.", "In the supercell the potential has 0.61 eV for the saddle that limits its own easiest path, and on the same structures, with no atom moved, a second potential, PET-OMat, has 0.59 eV.", "The remaining notes are on the crystal's structure and ground state.", "At its size, the gap in r²SCAN+rVV10 is typically 20 to 40% too narrow, by our tests, and can be under half the real one."]}, "run_times": {"this_property": ["The learned potential PET-MAD, relaxations and nudged elastic bands for a vacancy's hops (63 atoms, at least 4 paths, minima and saddles relaxed again with 319 atoms): 1.9 min on 16 vCPUs (Intel Xeon).", "The learned potential PET-MAD, finite-difference Hessian to precondition DFT's steps, 2 runs (63 atoms): 33 to 34 s each on 4 vCPUs (AMD EPYC).", "r²SCAN+rVV10 single point, 4 runs (63 atoms, 1 k-point, charged cell): 56 to 68 s each on 4 vCPUs (Intel Xeon), summing to 4.2 min.", "Together these used 51 vCPU-minutes."]}}